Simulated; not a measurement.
{"formula": "Sr2CoAsN", "space_group": "P4/mmm", "property": "band gap", "method": {"name": "HSE06, without phonons or spin–orbit coupling", "program": "dft", "known_error": "In our tests HSE06 left no gap in two magnets that are measured to have one of about 1 eV or more."}, "notes": ["The calculation keeps the crystal's symmetry, so it could miss a gap that needs orbitals or charges to order, or atoms to pair.", "The remaining notes are on the crystal's structure and ground state.", "r²SCAN can give a metal moments that are too large, or that the real one lacks, and can choose the wrong order.", "r²SCAN puts the magnetic metals Cr, Fe and Co too low in energy beside many of their compounds, so this crystal's energy above the hull may be too high."], "structure": {"cell": {"a": 5.475, "c": 3.56}, "sites": [["Sr", "2e", 0, 0.5, 0.5], ["Co", "1a", 0, 0, 0], ["As", "1c", 0.5, 0.5, 0], ["N", "1b", 0, 0, 0.5]], "relaxed_in": "r²SCAN", "starting_structure": "a calculated one from the Alexandria database"}, "values": {"band_gap_eV": 0.0}, "ground_state": {"method": "r²SCAN", "program": "dft", "energy_above_hull_meV_per_atom": 61, "band_gap_eV": 0.0, "magnetic_order": "antiferromagnetic"}, "run_times": {"this_property": ["HSE06 single point with band energies, 2 runs (10 atoms, 64 k-points, bands at 5 k-points, spin-polarised): 4.9 to 5.6 min each on 16 vCPUs (AMD EPYC).", "PBEsol+U single point, 2 runs (10 atoms, 18 k-points, spin-polarised): 6 to 7 s each on 4 vCPUs (AMD EPYC).", "PBEsol+U search for the lowest filling of the orbitals (10 atoms, 18 k-points, spin-polarised, light settings): 17 s on 4 vCPUs (AMD EPYC).", "Together these used 2.8 vCPU-hours."]}}